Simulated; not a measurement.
{"formula": "MgV6O15", "space_group": "Cm", "property": "Bader charges", "method": {"name": "r²SCAN+U (U = 1 eV on V), with Bader's analysis of the density", "program": "our DFT code", "known_error": "In our tests on over 100 crystals, our DFT code's and VASP's mean charges of an element differed by 0.01 e in the median, and by about 0.3 e at most, in perchlorates, where our DFT code's match a calculation with all the electrons."}, "notes": ["Sites are numbered by element in the order of the structure's list, and are given only where an element's atoms differ by 0.05 e or more.", "A Bader charge is not an oxidation state: in a salt it's usually smaller, and in an alloy it also counts how the atoms share the space.", "Our own script averages the atoms' charges, and gives any maximum of the density on a bond between two like atoms of a non-metal or metalloid to those atoms.", "Electrons between the atoms, as in an electride, count as an atom's unless the density has a maximum there.", "The remaining notes are on the crystal's structure and ground state.", "r²SCAN+U can choose the wrong magnetic order, or give one to a crystal that really has none.", "A U can give moments to a compound with one d electron that really has none, as it does the metal SrVO₃, and VO₂, whose ions really pair."], "caution": "The crystal's structure or ground state is in some doubt; see the notes after the results.", "structure": {"cell": {"a": 15.398, "b": 3.565, "c": 10.127, "beta": 111.76}, "sites": [["Mg", "2a", 0.0072, 0, -0.0266], ["V", "2a", 0.0982, 0, 0.7084], ["V", "2a", 0.2767, 0, 0.0164], ["V", "2a", 0.326, 0, 0.7146], ["V", "2a", 0.6438, 0, 0.4896], ["V", "2a", 0.6914, 0, 0.1788], ["V", "2a", 0.857, 0, 0.4787], ["O", "2a", 0.0939, 0, 0.869], ["O", "2a", 0.1688, 0, 0.5525], ["O", "2a", 0.2269, 0, 0.173], ["O", "2a", 0.253, 0, 0.8305], ["O", "2a", 0.3499, 0, 0.534], ["O", "2a", 0.3876, 0, 0.0817], ["O", "2a", 0.4308, 0, 0.8463], ["O", "2a", 0.5419, 0, 0.3761], ["O", "2a", 0.5749, 0, 0.0913], ["O", "2a", 0.6204, 0, 0.6739], ["O", "2a", 0.7153, 0, 0.3812], ["O", "2a", 0.7427, 0, 0.028], ["O", "2a", 0.805, 0, 0.6693], ["O", "2a", 0.8654, 0, 0.3277], ["O", "2a", 0.9847, 0, 0.6005]], "relaxed_in": "r²SCAN+U (U = 1 eV on V)", "starting_structure": "a calculated one from the Materials Project"}, "values": {"mean_charges_e": {"Mg": 1.8, "V": 2.28, "O": -1.03}, "charges_of_unlike_sites_e": {"V1": 2.35, "V2": 2.31, "V3": 2.29, "V4": 2.29, "V5": 2.2, "V6": 2.27, "O1": -1.04, "O2": -1.18, "O3": -1.15, "O4": -1.08, "O5": -1.11, "O6": -0.79, "O7": -1.09, "O8": -0.69, "O9": -1.15, "O10": -1.11, "O11": -1.13, "O12": -1.12, "O13": -1.16, "O14": -0.76, "O15": -0.96}, "mean_basin_volumes_Å3": {"Mg": 6.0, "V": 6.8, "O": 14.0}}, "ground_state": {"method": "r²SCAN+U", "program": "our DFT code", "energy_above_hull_meV_per_atom": 51, "magnetic_order": "ferromagnetic", "kind_of_order_is_decided_in_this_method": false}, "notes_on_the_results": {"notes": ["The remaining notes are on the crystal's structure and ground state.", "The magnetic order is undecided, since the lowest states are too close to rank with confidence.", "The ground state's Fermi level lies about 0.9 eV above a gap of about 0.9 eV, with 2 electrons between them for every 22 atoms.", "The crystal comes out as a metal with its U, which suits insulators: a U favours moments, and an order of charges or orbitals that would open a gap can be missed."]}, "run_times": {"this_property": ["Our DFT code, r²SCAN+U single point with Bader charges (22 atoms, 640 k-points, spin-polarised): 3.0 min on 16 vCPUs (AMD EPYC)."]}}